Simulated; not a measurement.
{"formula": "BiIn2S4", "space_group": "Imma", "property": "orbital make-up of the electronic states", "method": {"name": "r²SCAN+rVV10, with Löwdin's projections of the states", "program": "our DFT code", "known_error": "In our tests on 61 crystals, our DFT code and VASP agreed within 0.05 eV on a centre and 1 point on a share nine times in ten, but another choice of orbitals often changes a share by 10 to 60% of itself, and typically moves a centre by 0.1 eV, or by 0.3 for an early metal's d and 0.7 for a metal's p."}, "notes": ["Our DFT code projects the states on free atoms' orbitals, made orthogonal by Löwdin's method, and our own script averages over energy, so counts and shares are approximate.", "A shell's centre is the mean energy of the middle 80% of its filled states, over all its element's atoms, and its marks are the means around their 10% and 90% points. Its count includes its share of the bonds, so a formally empty shell has one too.", "Energies are from the Fermi level, and states are counted down to −17 eV. A shell may have gaps between its marks, so its centre is a mean and needn't be a level. Weight in a distant band can pull a mark far out, and the centre too.", "Densities of states are of both spins, and are converged to about 5%, except beside narrow peaks and in dips. Those at the Fermi level are averaged over about 0.1 eV, so beside a steep edge they take in its tail.", "The rest of the states lies in shells that aren't named, such as most elements' outer s, or in no orbital, as between the atoms.", "These states are calculated without spin–orbit coupling, which would split Bi 6p and In 5p.", "The remaining notes are on the crystal's structure and ground state.", "Another structure of this formula, one built by analogy with a form of BiGa₂S₄, in space group P4/nnc, lies 79 meV per atom below the crystal."], "values": {"filled_shells": {"Bi 6s": {"electrons_per_atom": 2.0, "centre_eV": -11.42, "lower_mark_eV": -15.1, "upper_mark_eV": -3.9}, "Bi 6p": {"electrons_per_atom": 2.1, "centre_eV": null, "lower_mark_eV": null, "upper_mark_eV": -3.6}, "In 5s": {"electrons_per_atom": 1.1, "centre_eV": -6.56, "lower_mark_eV": -12.8, "upper_mark_eV": -0.5}, "In 5p": {"electrons_per_atom": 1.5, "centre_eV": null, "lower_mark_eV": null, "upper_mark_eV": -3.0}, "S 3p": {"electrons_per_atom": 4.6, "centre_eV": -4.2, "lower_mark_eV": -6.8, "upper_mark_eV": -2.5}}, "states_at_the_fermi_level_per_eV_per_atom": 0.25, "mean_states_per_eV_per_atom_in_ranges_from_the_fermi_level": {"−1.5 to 0 eV": 0.095, "−0.3 to 0 eV": 0.22, "0 to 0.3 eV": 0.3, "0 to 1.5 eV": 0.4}, "shares_at_the_fermi_level_percent": {"In 5s": 37, "S 3p": 29, "In 5p": 14, "Bi 6p": 7, "the rest": 14}, "states_at_the_fermi_level_per_eV_per_atom_of_its_element": {"Bi 6s": 0.003, "Bi 6p": 0.11, "In 5s": 0.32, "In 5p": 0.12, "S 3p": 0.12}}, "structure": {"cell": {"a": 7.875, "b": 8.095, "c": 11.25}, "sites": [["Bi", "4a", 0, 0, 0], ["In", "4c", 0.25, 0.25, 0.25], ["In", "4e", 0, 0.25, 0.6342], ["S", "8h", 0, 0.024, 0.2501], ["S", "8i", 0.2487, 0.25, 0.0102]], "relaxed_in": "r²SCAN+rVV10", "starting_structure": "a calculated one from the Alexandria database"}, "ground_state": {"method": "r²SCAN+rVV10", "program": "our DFT code", "energy_above_hull_meV_per_atom": 120, "magnetic_order": "none"}, "notes_on_the_results": {"notes": ["Part of Bi 6p lies far down, among the s bands, which pull its lower mark down to −13.1 eV, and can pull its centre too, which comes out at −5.82 eV, so neither is given as a value.", "Part of In 5p lies far down, among the s bands, which pull its lower mark down to −14.7 eV, and can pull its centre too, which comes out at −7.29 eV, so neither is given as a value.", "Within 1.5 eV of the Fermi level the density of states, per eV and atom and averaged over about 0.1 eV, is highest (0.51) at the upper end of that range. Within 1.5 eV of the Fermi level it is lowest (0.009) at the lower end of that range.", "The remaining notes are on the crystal's structure and ground state.", "Spin–orbit coupling takes the ground state's density of states at the Fermi level from 0.25 to 0.30 per eV per atom."]}, "run_times": {"this_property": ["Our DFT code, r²SCAN+rVV10 single point with density of states (14 atoms, 7×7×7 k-mesh, 12×12×12 k-mesh for the density of states): 53 s on 16 vCPUs (AMD EPYC)."]}}